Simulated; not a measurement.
{"material": "amorphous Lu₀.₇Si₀.₃O₁.₆₅ on InGaAs₂", "family": "amorphous insulators on silicon, germanium and other cubic channels", "design": {"channel": "InGaAs2", "host": "Lu", "guest": "Si", "share": 0.3, "nitrogen": 0}, "what": "one cell of amorphous Lu₀.₇Si₀.₃O₁.₆₅", "formula": "Lu28O66Si12", "method": "Quenched from the melt with the learned potential PET-MAD, which also gave the vibrations, and relaxed with its cell in r²SCAN (our DFT code). The gap with vibrations is from one snapshot, so its difference from the gap at rest is noisy. A gap is at Γ. It passes over one filled level for every 20 anions, and up to as many empty ones that are spread over fewer than ten atoms. The optical permittivity is from r²SCAN in VASP.", "check_against_measurements": {"summary": "This method failed its check, against internal photoemission from one group on 12 channels and photoemission from seven groups on silicon. Between channels, a change in the insulator's conduction edge over the channel's valence edge was 0.68 eV off (root mean square), where 0.5 was allowed and predicting no change gives 0.70. A change of insulator was 0.69 eV off for electrons, against 0.64, and 0.87 for holes, against 0.92. Without silica, both were about twice as far off as predicting no change. Against internal photoemission, the conduction edges of insulators other than silica lay 0.5 eV too low on silicon, on average, and 0.5 eV too high on germanium. Barriers for holes were 0.7 eV too high on average, and Al₂O₃'s and HfO₂'s on silicon 0.9 to 2.3 eV too high. Nine of the alloy channels weren't compared, SiGe among them. The channel's gap, which the barrier for electrons subtracts, is unchecked, as are the density, the permittivity and the bonds.", "properties": {}}, "caveats": ["By our own rule, a cell is partly crystallised if its cations' strongest Bragg peak is over half a perfect crystal's. Glassy ones have 0.15 to 0.4 of it, and some lie between.", "The hybrid's gaps of these glasses can miss those of real films by about 2 eV either way. Silica's is 9.9 eV against a measured 8.9 (Afanas'ev and Stesmans, 2000)."], "quench_ps": 13.8, "partly_crystallised": false, "density_g_cm3": 7.226, "optical_permittivity_zz": 3.223, "gap_ev": {"r2scan": 4.387, "hse06": 5.614, "dielectric_dependent_pbe0": 6.93, "dielectric_dependent_pbe0_with_vibrations": 6.588}, "cations": {"Lu": {"anions_around": 6.607, "median_bond_angstrom": 2.259}, "Si": {"anions_around": 4.0, "median_bond_angstrom": 1.626}}, "largest_force_left_ev_angstrom": 0.017, "structure_from_learned_potential": {"lattice_angstrom": [[11.276, 0.0, 0.0], [0.0, 11.276, 0.0], [0.0, 0.0, 11.276]], "sites_fractional": [["Lu", 0.3145, 0.4456, 0.9255], ["O", 0.1792, 0.4476, 0.6266], ["O", 0.4379, 0.6042, 0.9215], ["Lu", 0.7263, 0.2962, 0.0355], ["Si", 0.6138, 0.1963, 0.561], ["O", 0.008, 0.6125, 0.5019], ["O", 0.396, 0.9152, 0.3188], ["Si", 0.102, 0.6477, 0.9793], ["O", 0.1067, 0.5238, 0.3094], ["O", 0.1623, 0.9846, 0.3524], ["O", 0.6401, 0.2386, 0.6929], ["O", 0.8913, 0.9778, 0.6615], ["O", 0.2669, 0.3857, 0.1764], ["O", 0.8296, 0.7062, 0.3822], ["Si", 0.7071, 0.0476, 0.9677], ["Lu", 0.9939, 0.26, 0.9069], ["Si", 0.491, 0.6487, 0.5071], ["O", 0.9154, 0.7788, 0.1411], ["Lu", 0.4104, 0.102, 0.4286], ["Lu", 0.3622, 0.3948, 0.5842], ["O", 0.2841, 0.3984, 0.4018], ["Lu", 0.7957, 0.5387, 0.4861], ["Lu", 0.0846, 0.4254, 0.4663], ["Si", 0.2459, 0.3075, 0.2973], ["O", 0.6906, 0.8603, 0.623], ["O", 0.3992, 0.0182, 0.1001], ["O", 0.3184, 0.2112, 0.5667], ["Lu", 0.2811, 0.577, 0.2602], ["O", 0.3879, 0.2865, 0.9797], ["O", 0.5941, 0.1432, 0.9937], ["O", 0.0904, 0.0499, 0.5638], ["O", 0.529, 0.275, 0.4777], ["Lu", 0.1964, 0.8098, 0.7931], ["Lu", 0.6821, 0.2684, 0.3225], ["O", 0.9186, 0.3947, 0.7944], ["Si", 0.8754, 0.5314, 0.0525], ["O", 0.1671, 0.5757, 0.0817], ["O", 0.0471, 0.9732, 0.1147], ["O", 0.7017, 0.6961, 0.8488], ["Lu", 0.0038, 0.6854, 0.2958], ["Lu", 0.9817, 0.1328, 0.2184], ["O", 0.1351, 0.3906, 0.8951], ["Lu", 0.3001, 0.8178, 0.4526], ["Lu", 0.4588, 0.9544, 0.935], ["Lu", 0.0607, 0.5014, 0.7601], ["Si", 0.0525, 0.9796, 0.4415], ["O", 0.5569, 0.117, 0.2821], ["Lu", 0.2492, 0.9121, 0.1841], ["O", 0.8803, 0.8809, 0.9413], ["O", 0.9086, 0.3885, 0.5118], ["Si", 0.4298, 0.6967, 0.0319], ["Lu", 0.6136, 0.5331, 0.2008], ["Lu", 0.5115, 0.2534, 0.84], ["O", 0.1941, 0.7516, 0.2859], ["Lu", 0.82, 0.321, 0.6634], ["O", 0.4113, 0.3982, 0.7694], ["O", 0.9861, 0.1808, 0.7295], ["O", 0.1743, 0.6281, 0.8561], ["O", 0.0908, 0.7928, 0.9812], ["O", 0.0205, 0.8381, 0.474], ["O", 0.3176, 0.787, 0.0445], ["O", 0.8168, 0.2188, 0.2045], ["O", 0.7298, 0.4896, 0.6508], ["O", 0.1016, 0.2818, 0.3131], ["O", 0.4954, 0.5435, 0.6011], ["O", 0.4326, 0.083, 0.7875], ["O", 0.7052, 0.9642, 0.0867], ["O", 0.3459, 0.972, 0.5611], ["O", 0.6782, 0.8942, 0.3685], ["Lu", 0.6009, 0.5392, 0.787], ["O", 0.6193, 0.6652, 0.4378], ["O", 0.1825, 0.7524, 0.6078], ["Si", 0.6997, 0.7542, 0.352], ["Si", 0.0116, 0.0477, 0.6894], ["O", 0.3846, 0.6354, 0.4098], ["O", 0.4407, 0.6091, 0.1502], ["O", 0.6555, 0.9616, 0.8609], ["O", 0.4555, 0.7733, 0.565], ["O", 0.8947, 0.3912, 0.0268], ["O", 0.5371, 0.797, 0.0289], ["O", 0.6556, 0.7311, 0.2176], ["O", 0.9641, 0.6006, 0.9565], ["O", 0.5724, 0.0581, 0.5482], ["O", 0.746, 0.1887, 0.4989], ["Lu", 0.7287, 0.7708, 0.0282], ["Lu", 0.5132, 0.9179, 0.6668], ["O", 0.9305, 0.032, 0.3894], ["O", 0.5879, 0.3446, 0.1645], ["O", 0.6411, 0.3866, 0.8931], ["O", 0.7377, 0.5684, 0.0566], ["Lu", 0.7675, 0.9899, 0.5076], ["O", 0.7028, 0.457, 0.3453], ["Lu", 0.5581, 0.9407, 0.2175], ["Lu", 0.8079, 0.825, 0.7621], ["Si", 0.0429, 0.7319, 0.5744], ["Lu", 0.2746, 0.0833, 0.6858], ["O", 0.9729, 0.7303, 0.6997], ["O", 0.1145, 0.9861, 0.7738], ["O", 0.815, 0.1419, 0.9468], ["O", 0.3688, 0.8631, 0.7982], ["Lu", 0.072, 0.4065, 0.1473], ["O", 0.0596, 0.2288, 0.0816], ["O", 0.3209, 0.1883, 0.2832], ["Si", 0.9782, 0.8672, 0.0467], ["Lu", 0.4468, 0.206, 0.1341], ["O", 0.9308, 0.5434, 0.1829]]}, "structure_after_r2scan": {"lattice_angstrom": [[11.062, -0.198, -0.017], [-0.198, 11.44, -0.115], [-0.017, -0.115, 11.43]], "sites_fractional": [["Lu", 0.312, 0.4381, 0.9426], ["O", 0.184, 0.4413, 0.6194], ["O", 0.4271, 0.6076, 0.9253], ["Lu", 0.7347, 0.2962, 0.033], ["Si", 0.6026, 0.2008, 0.5501], ["O", 0.0058, 0.6211, 0.48], ["O", 0.3857, 0.9251, 0.3222], ["Si", 0.09, 0.641, 0.9652], ["O", 0.1094, 0.5344, 0.3007], ["O", 0.147, 0.0144, 0.3372], ["O", 0.6071, 0.2497, 0.6808], ["O", 0.8845, 0.0004, 0.6763], ["O", 0.2649, 0.4009, 0.1795], ["O", 0.8291, 0.7242, 0.3929], ["Si", 0.7159, 0.0471, 0.974], ["Lu", 0.0103, 0.2352, 0.9131], ["Si", 0.4787, 0.6509, 0.4968], ["O", 0.9216, 0.7834, 0.1373], ["Lu", 0.3971, 0.1015, 0.4231], ["Lu", 0.3643, 0.3901, 0.5885], ["O", 0.2866, 0.3984, 0.4099], ["Lu", 0.8021, 0.5594, 0.504], ["Lu", 0.0876, 0.4405, 0.4606], ["Si", 0.2495, 0.3207, 0.2962], ["O", 0.6815, 0.8723, 0.6255], ["O", 0.4007, 0.0111, 0.0972], ["O", 0.3277, 0.2063, 0.5728], ["Lu", 0.2776, 0.6039, 0.2327], ["O", 0.3933, 0.2849, 0.9885], ["O", 0.601, 0.1419, 0.9921], ["O", 0.0839, 0.0577, 0.5613], ["O", 0.5267, 0.2736, 0.4592], ["Lu", 0.2149, 0.7836, 0.777], ["Lu", 0.6947, 0.2711, 0.3232], ["O", 0.9188, 0.3392, 0.7942], ["Si", 0.8683, 0.532, 0.051], ["O", 0.155, 0.5624, 0.0602], ["O", 0.061, 0.9736, 0.1029], ["O", 0.694, 0.7025, 0.8552], ["Lu", 0.9968, 0.6897, 0.292], ["Lu", 0.9965, 0.1312, 0.2202], ["O", 0.1445, 0.3733, 0.8808], ["Lu", 0.2876, 0.8162, 0.4511], ["Lu", 0.4737, 0.9568, 0.9326], ["Lu", 0.0565, 0.4618, 0.7479], ["Si", 0.0488, 0.9887, 0.4378], ["O", 0.5622, 0.1161, 0.2782], ["Lu", 0.2446, 0.9137, 0.1839], ["O", 0.8871, 0.877, 0.9394], ["O", 0.9218, 0.4206, 0.5616], ["Si", 0.4375, 0.6881, 0.0441], ["Lu", 0.6287, 0.531, 0.2169], ["Lu", 0.5073, 0.2538, 0.8427], ["O", 0.1806, 0.7651, 0.286], ["Lu", 0.7847, 0.3445, 0.6766], ["O", 0.4161, 0.4044, 0.7807], ["O", 0.0812, 0.1378, 0.7691], ["O", 0.1471, 0.6159, 0.8374], ["O", 0.1017, 0.785, 0.9786], ["O", 0.0446, 0.8475, 0.4701], ["O", 0.3185, 0.7516, 0.0953], ["O", 0.8351, 0.2283, 0.2087], ["O", 0.7182, 0.5125, 0.6634], ["O", 0.1002, 0.2919, 0.3153], ["O", 0.4808, 0.548, 0.5882], ["O", 0.4285, 0.0784, 0.7915], ["O", 0.706, 0.9649, 0.0889], ["O", 0.3301, 0.9693, 0.5617], ["O", 0.6678, 0.8968, 0.3749], ["Lu", 0.5898, 0.5427, 0.8005], ["O", 0.6131, 0.665, 0.4321], ["O", 0.1777, 0.7299, 0.6012], ["Si", 0.6966, 0.761, 0.3557], ["Si", 0.0259, 0.0276, 0.6929], ["O", 0.3759, 0.6457, 0.3936], ["O", 0.4604, 0.5895, 0.1459], ["O", 0.665, 0.964, 0.8649], ["O", 0.4453, 0.773, 0.5589], ["O", 0.9014, 0.3968, 0.0239], ["O", 0.5356, 0.7982, 0.0363], ["O", 0.6648, 0.7306, 0.2201], ["O", 0.9444, 0.6086, 0.9543], ["O", 0.5634, 0.0623, 0.5394], ["O", 0.7457, 0.2014, 0.5087], ["Lu", 0.7325, 0.7702, 0.0317], ["Lu", 0.5004, 0.9208, 0.6594], ["O", 0.9181, 0.0269, 0.3933], ["O", 0.6038, 0.3431, 0.1682], ["O", 0.6569, 0.3797, 0.8805], ["O", 0.7273, 0.5625, 0.0542], ["Lu", 0.7611, 0.0005, 0.5143], ["O", 0.7239, 0.4571, 0.3622], ["Lu", 0.5558, 0.9406, 0.2205], ["Lu", 0.7985, 0.8319, 0.7626], ["Si", 0.0358, 0.7356, 0.563], ["Lu", 0.2668, 0.0885, 0.6896], ["O", 0.9356, 0.7376, 0.6631], ["O", 0.1133, 0.9273, 0.7401], ["O", 0.8293, 0.1386, 0.9588], ["O", 0.3888, 0.8476, 0.8056], ["Lu", 0.06, 0.4084, 0.1564], ["O", 0.0699, 0.2313, 0.0884], ["O", 0.323, 0.2022, 0.2785], ["Si", 0.9892, 0.8636, 0.0399], ["Lu", 0.4546, 0.2, 0.1365], ["O", 0.9186, 0.5485, 0.1824]]}, "run_times": ["r²SCAN and HSE06 on the channel's crystal in our DFT code (8 atoms): 279 s on 16 vCPUs (AMD EPYC).", "melt, quench and vibrations of the glass with PET-MAD, 6 runs (106 atoms): 915 to 2,769 s each on 4 vCPUs (AMD EPYC, Intel Xeon).", "r²SCAN relaxation of the glass in our DFT code, 6 runs (106 atoms): 252 to 762 s each on 16 vCPUs (AMD EPYC, Intel Xeon).", "levels of the glass in our DFT code, once with HSE06 and twice with dielectric-dependent PBE0, 6 runs (106 atoms): 599 to 794 s each on 16 vCPUs (Intel Xeon).", "melt and quench of the insulator on the channel with PET-MAD, 10 runs (243 atoms): 1,129 to 1,795 s each on 16 vCPUs (AMD EPYC).", "r²SCAN relaxation of the stack in our DFT code, 10 runs (243 atoms): 319 to 758 s each on 16 vCPUs (AMD EPYC, Intel Xeon)."]}